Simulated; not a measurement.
{"formula": "Fe2OsBr8", "space_group": "C2/m", "property": "orbital make-up of the electronic states", "method": {"name": "r²SCAN+U+rVV10 (U = 2.5 eV on Fe), with Löwdin's projections of the states", "program": "our DFT code", "known_error": "In our tests on eleven compounds of Cr to Ni, VASP's U, which acts on other orbitals than our DFT code's, gave the d states 1 to 9 points more of the valence edge, in one made the lowest empty state another band's, and moved the d states' centre up by up to 0.4 eV and the anion's p down by up to 0.6 in the five where those were compared, while another choice of orbitals often changes a share by 10 to 60% of itself."}, "notes": ["Our DFT code projects the states on free atoms' orbitals, made orthogonal by Löwdin's method, and our own script averages over energy, so counts and shares are approximate.", "A shell's centre is the mean energy of the middle 80% of its filled states, over all its element's atoms, and its marks are the means around their 10% and 90% points. Its count includes its share of the bonds, so a formally empty shell has one too.", "Energies are from the valence-band top, and states are counted down to −12 eV, or −17 for Br 4p. A shell may have gaps between its marks, so its centre is a mean and needn't be a level. Weight in a distant band can pull a mark far out, and the centre too.", "The U lowers the filled states of the shell that it acts on and raises the empty ones, so these figures depend on its size.", "The shares of the highest filled and the lowest empty state are means over any states that are degenerate with them. Those within 0.3 eV can differ, since a flatter band nearby can outweigh that state.", "The rest of the states lies in shells that aren't named, such as most elements' outer s, or in no orbital, as between the atoms. Most metals' empty p shells aren't projected on, so their neighbours' counts and shares take in part of that weight.", "These states are calculated without spin–orbit coupling, which would split Br 4p and Os 5d.", "The remaining notes are on the crystal's structure and ground state.", "The magnetic orders were compared without spin–orbit coupling, which is strong on Os, and can change which is lowest.", "r²SCAN+U+rVV10 can choose the wrong magnetic order, or give one to a crystal that really has none."], "caution": "The crystal's structure or ground state is in some doubt; see the notes after the results.", "structure": {"cell": {"a": 13.604, "b": 7.296, "c": 6.464, "beta": 90.51}, "sites": [["Fe", "4i", 0.1634, 0, 0.4433], ["Os", "2a", 0, 0, 0], ["Br", "4i", 0.1627, 0, 0.8287], ["Br", "4i", 0.3275, 0, 0.3342], ["Br", "8j", 0.064, 0.2359, 0.2457]], "relaxed_in": "r²SCAN+U+rVV10 (U = 2.5 eV on Fe)", "starting_structure": "a calculated one from the Alexandria database"}, "values": {"filled_shells": {"Fe 3d": {"electrons_per_atom": 6.2, "centre_eV": -3.89, "lower_mark_eV": -5.4, "upper_mark_eV": -0.7}, "Os 5d": {"electrons_per_atom": 6.3, "centre_eV": -2.98, "lower_mark_eV": -5.0, "upper_mark_eV": -0.3}, "Br 4p": {"electrons_per_atom": 5.4, "centre_eV": -2.55, "lower_mark_eV": -4.9, "upper_mark_eV": -0.9}}, "shares_within_0.3_eV_of_the_valence_band_top_percent": {"Os 5d": 64, "Br 4p": 31, "Fe 3d": 2, "the rest": 4}, "shares_within_0.3_eV_of_the_conduction_band_bottom_percent": {"Os 5d": 66, "Br 4p": 31, "Fe 3d": 1, "the rest": 2}, "shares_of_the_highest_filled_state_percent": {"Os 5d": 61, "Br 4p": 33, "Fe 3d": 2, "the rest": 4}, "shares_of_the_lowest_empty_state_percent": {"Os 5d": 71, "Br 4p": 25, "Fe 3d": 1, "the rest": 3}, "other_spins_edge_below_the_valence_band_top_eV": 0.36, "other_spins_edge_above_the_conduction_band_bottom_eV": 1.48, "top_and_bottom_have_opposite_spins": false}, "ground_state": {"method": "r²SCAN+U+rVV10", "program": "our DFT code", "energy_above_hull_meV_per_atom": 103, "magnetic_order": "ferrimagnetic"}, "notes_on_the_results": {"notes": ["The remaining notes are on the crystal's structure and ground state.", "The crystal's relaxation moved far from the starting structure.", "The electrons with a U may settle in several states, and this is the lowest that a search found in this cell.", "The crystal has moments on Os, which has no U, and in our tests on such compounds the gap in r²SCAN+U+rVV10 was typically a third of HSE06's."]}, "run_times": {"this_property": ["Our DFT code, r²SCAN+U+rVV10 single point with density of states (11 atoms, 5×5×5 k-mesh, 9×9×9 k-mesh for the density of states, spin-polarised): 89 s on 16 vCPUs (Intel Xeon)."]}}